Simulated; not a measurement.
{"formula": "Sr3InP3", "space_group": "Cmce", "property": "band gap", "method": {"name": "HSE06, without phonons or spin–orbit coupling, but for the values that name the coupling", "program": "dft", "known_error": "In our tests on 150 semiconductors to which it gave 1 to 4 eV, HSE06 missed the measured gap by 0.3 eV on average, and was up to about 1 eV too narrow in ionic ones."}, "values": {"band_gap_eV": 1.43, "gap_type": "direct", "valence_top_at": "Γ", "conduction_bottom_at": "Γ", "least_direct_gap_eV": 1.43, "band_gap_with_spin_orbit_eV": 1.43}, "structure": {"cell": {"a": 18.961, "b": 6.71, "c": 12.452}, "sites": [["Sr", "8f", 0, 0.1669, 0.1493], ["Sr", "16g", 0.178, 0.1771, 0.8681], ["In", "8d", 0.4111, 0, 0], ["P", "8f", 0, 0.2199, 0.3934], ["P", "16g", 0.1613, 0.2229, 0.6235]], "relaxed_in": "r²SCAN+rVV10", "starting_structure": "a guess, made by putting other elements into another crystal's structure, and relaxing or resizing it with learned potentials"}, "ground_state": {"method": "r²SCAN+rVV10", "program": "dft", "energy_above_hull_meV_per_atom": 48, "band_gap_eV": 1.03, "magnetic_order": "none"}, "notes_on_the_results": {"notes": ["Spin–orbit coupling doesn't change the gap in r²SCAN on this structure, and so is taken not to change HSE06's.", "The remaining notes are on the crystal's structure and ground state.", "The crystal lies 48 meV per atom above another structure of this formula, a measured one (COD 7222864) in space group Pnma."]}, "run_times": {"this_property": ["HSE06 single point with band energies (28 atoms, 12 k-points, bands at 3 k-points): 53 s on 32 vCPUs (Intel Xeon).", "r²SCAN single point (28 atoms, 12 k-points): 34 s on 4 vCPUs (Intel Xeon).", "r²SCAN single point (28 atoms, 48 k-points): 7 s on 16 vCPUs (AMD EPYC).", "r²SCAN single point with band energies (28 atoms, 12 k-points, bands at 38 k-points): 66 s on 16 vCPUs (Intel Xeon).", "r²SCAN single point with band energies (28 atoms, 12 k-points, bands at 4 k-points): 38 s on 4 vCPUs (Intel Xeon).", "r²SCAN+SOC single point with band energies (28 atoms, 12 k-points, with a search for the band edges over many further k-points): 18 s on 16 vCPUs (AMD EPYC).", "Together these used 57 vCPU-minutes.", "Of these, the runs added for a study of the band edges with spin–orbit coupling (methods run: r²SCAN, r²SCAN+SOC) used 29 vCPU-minutes.", "A calculation may also rest on runs that weren't added for it."]}}